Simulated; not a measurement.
{"material": "amorphous Ga₅₁Si₃₀W₁₉ oxide", "nominal_atomic_percent": {"Ga": 17.38, "O": 65.93, "Si": 10.22, "W": 6.47}, "how_its_cells_were_made": "The learned potential PET-MAD-S 1.6 cooled 6 melts of about 101 atoms (starting temperature 3500 to 4100 K) at 77 to 91 K/ps, with its pressure corrected to DFT's, to 45% of their starting temperature, and then to 300 K in a few ps. VASP, in r²SCAN+rVV10 without spin, then relaxed each glass's atoms and volume at 0 K. Springs kept the hot anions from pairing. So fast a quench leaves more disorder than a real glass has, and the composition may really crystallise or unmix.", "cell": "Number 6 of 6. One cell's values scatter about the glass's.", "atoms_in_the_cell": {"Ga": 18, "O": 65, "Si": 10, "W": 6}, "structure": {"method": "A learned potential's quench, last relaxed in r²SCAN+rVV10 by our DFT code.", "cubic_cell_side_angstrom": 11.303, "positions_angstrom": {"Ga": [[1.12, 8.55, 10.12], [3.7, 6.79, 9.06], [2.5, 6.81, 5.62], [3.78, 10.91, 7.85], [8.62, 3.51, 10.0], [11.28, 3.12, 0.82], [10.46, 3.59, 4.11], [4.69, 5.97, 0.66], [5.67, 0.81, 2.86], [1.8, 10.06, 3.1], [9.89, 9.7, 4.32], [7.32, 4.63, 7.33], [5.56, 6.05, 3.53], [7.13, 4.74, 0.99], [0.53, 1.97, 6.54], [9.19, 6.57, 2.82], [1.64, 5.02, 2.87], [2.29, 3.53, 5.13]], "O": [[9.68, 5.35, 4.31], [10.8, 9.83, 5.86], [9.92, 0.02, 3.41], [3.56, 3.64, 6.39], [5.6, 4.75, 7.67], [10.2, 1.87, 1.59], [9.3, 0.17, 11.14], [7.52, 3.93, 5.47], [8.8, 5.46, 1.37], [3.14, 7.76, 4.24], [8.75, 7.64, 11.04], [2.85, 0.41, 9.19], [1.7, 0.46, 2.29], [11.12, 4.8, 0.14], [9.04, 5.3, 9.82], [2.77, 9.46, 7.29], [2.8, 8.17, 9.76], [8.95, 8.13, 3.8], [10.54, 7.23, 1.57], [2.26, 6.42, 1.96], [9.47, 9.73, 1.54], [8.24, 3.23, 8.16], [4.66, 7.14, 2.2], [3.83, 0.9, 3.68], [1.99, 1.66, 5.29], [1.02, 0.13, 7.28], [7.59, 1.52, 6.27], [1.8, 2.59, 0.75], [0.14, 4.02, 2.58], [0.4, 3.49, 5.43], [6.04, 7.95, 4.54], [4.49, 1.5, 1.42], [1.18, 2.42, 8.21], [6.49, 6.41, 0.1], [5.45, 10.5, 8.5], [0.51, 9.29, 0.35], [2.73, 3.34, 3.15], [6.53, 9.01, 10.83], [6.36, 2.04, 3.98], [0.3, 9.18, 8.54], [4.15, 0.37, 6.26], [4.9, 5.48, 5.1], [1.98, 5.34, 4.64], [11.26, 7.06, 10.12], [0.16, 9.18, 3.05], [1.08, 7.74, 6.26], [3.88, 5.62, 10.44], [7.41, 5.9, 3.71], [2.16, 10.44, 4.84], [5.55, 4.81, 1.96], [0.24, 0.45, 9.78], [10.16, 2.55, 10.35], [7.81, 8.93, 8.19], [7.27, 8.14, 1.94], [10.05, 1.87, 6.56], [2.85, 9.08, 2.02], [8.99, 2.54, 3.99], [7.31, 3.36, 11.19], [3.44, 6.19, 7.18], [5.39, 7.55, 8.58], [7.52, 0.64, 1.95], [8.14, 6.04, 6.51], [8.97, 0.84, 8.7], [5.81, 10.27, 3.03], [7.94, 10.1, 4.73]], "Si": [[10.02, 0.95, 9.96], [4.45, 4.96, 6.56], [10.85, 8.86, 1.54], [3.09, 0.47, 5.09], [8.73, 1.78, 7.4], [3.15, 7.64, 2.64], [7.63, 2.36, 4.85], [1.4, 0.92, 8.73], [7.29, 7.82, 0.36], [8.2, 5.4, 5.04]], "W": [[6.31, 9.01, 8.98], [0.96, 9.45, 6.91], [10.04, 6.19, 11.04], [9.24, 0.35, 1.75], [2.84, 1.83, 2.04], [7.02, 9.06, 3.62]]}}, "density": {"method": "The volume that VASP's r²SCAN+rVV10 gave after the learned potential's quench.", "known_error": "It was 4% from the measured density (root mean square) in 45 oxide glasses and dense films.", "g_per_cm3": 4.23}, "thermal_conductivity": {"method": "Calculated by the harmonic theory of Allen and Feldman, in r²SCAN+rVV10 without spin, by our plane-wave PAW DFT code. That relaxed the cell's atoms again at its volume, to 0.003 eV/Å, and found its force constants by perturbation theory, at 500 eV and Γ. They were interpolated to 4×4×4 wavevectors, with the long-ranged forces of the Born charges. A mode's diffusivity sums its couplings to the others by the heat flux, and we gave that sum's delta function a Gaussian's standard deviation of 1.2 meV, which is four spacings of the lower half of the modes. The modes have Bose–Einstein statistics, and the structure is frozen at every temperature. Anharmonicity, the long free paths of sound waves, any electrons' heat and a film's interfaces are left out.", "known_error": "It usually reads low, and it failed its check on films. For about 55 bulk oxide glasses at room temperature, it gave a median 0.8 of the measured value, and 0.65 to 1.1 for eight in ten. About a quarter of those were measured as diffusivities, which we multiplied by our own heat capacities. For 19 oxide and nitride films the median was 0.8 too, but that range was 0.5 to 1.6, and it predicted the changes between one laboratory's films no better than assuming none. In–Zn and In–Ga–Zn oxides read 0.45 to 0.75, and no oxide of Hf or Zr could be checked. Other temperatures are nearly unchecked, and the cold values can be much lower still, as Si₃N₄'s was at 100 K.", "at_300_k_w_per_m_k": 0.474, "along_x_y_and_z_at_300_k_w_per_m_k": [0.45, 0.492, 0.479], "by_temperature_w_per_m_k": {"100 K": 0.281, "150 K": 0.36, "200 K": 0.411, "250 K": 0.447, "300 K": 0.474, "400 K": 0.51, "500 K": 0.533, "600 K": 0.547}}, "dielectric_response": {"method": "Perturbation theory in r²SCAN+rVV10 by our DFT code, on a shifted 2×2×2 mesh, with the ions' part from the harmonic modes at Γ. One soft mode can dominate that part in a cell.", "known_error": "These weren't themselves checked against measurements. In 356 oxide cells both constants were a median 2% above those of a method in VASP, whose static constant erred by about 25% against measured oxides. That one was 1.6 to 1.8 times too high for five of nine films with much La or Zr, and only 0.4 to 0.6 of the four highest measured constants, those of Nb₂O₅, SrTa₂O₆, LaLuO₃ and a bismuth borate.", "electronic_dielectric_constant": 2.87, "static_dielectric_constant": 7.34, "mean_born_charges_e": {"Ga": 2.94, "O": -1.75, "Si": 3.18, "W": 4.8}}, "run_times": ["r²SCAN+rVV10 relaxation, perturbation theory with a field and Allen–Feldman sums in our DFT code (99 atoms): 607 s on 16 vCPUs (AMD EPYC)."]}